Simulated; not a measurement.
{"formula": "YVO4", "space_group": "I4_1/amd", "property": "the electronic and static permittivities, Born charges and optical vibrations at Γ", "method": {"name": "the dielectric response, starting from the crystal as relaxed in r²SCANh", "program": "our DFT code", "run_in": "r²SCANh", "as_run": ["Our DFT code calculated the response to a field and the vibrations at Γ by perturbation theory in r²SCANh, for the relaxed crystal. The force constants come from a coarser k-mesh than usual, and are corrected by the change that r²SCAN shows between the two."], "by_quantity": ["birefringence: r²SCANh, of the electrons alone, at long wavelengths; in size", "refractive index: r²SCANh, of the electrons alone, at long wavelengths"], "in_general": "Perturbation theory gives the electronic permittivity and, except in most magnets, the Born charges. Where it can't take the ground state's functional, another stands in. Harmonic vibrations give the ions' part. Against measurements, r²SCAN's electronic permittivity was typically 5% off (HSE06's 2%), at worst 31% high or 66% low, and the top frequency 3%. Across 120 crystals, r²SCAN's static permittivity was typically 4% off below 20, and 21% above. Our DFT code gives the electrons' response and force constants. A repeat uses VASP. Our own scripts take slopes where runs give only forces or Berry phases, impose symmetry and sum rules, find the modes, and apply Gonze and Lee's formulas."}, "notes": ["Our DFT code calculated the response to a field and the vibrations at Γ by perturbation theory in r²SCANh, for the relaxed crystal. The force constants come from a coarser k-mesh than usual, and are corrected by the change that r²SCAN shows between the two."], "structure": {"origin_choice": 2, "cell": {"a": 7.111, "c": 6.27}, "sites": [["Y", "4a", 0, 0.75, 0.125], ["V", "4b", 0, 0.25, 0.375], ["O", "16h", 0, 0.0663, 0.2018]], "relaxed_in": "r²SCANh", "starting_structure": "a measured one from the Crystallography Open Database"}, "values": {"electronic_permittivity": 3.8, "static_permittivity": 10.9, "refractive_index": 1.949, "birefringence": 0.177, "lowest_optical_vibration_at_Γ_in_cm⁻¹": 95, "highest_vibration_at_Γ_without_the_longitudinal_shift_in_cm⁻¹": 934, "highest_vibration_at_Γ_with_the_longitudinal_shift_in_cm⁻¹": 988}, "notes_on_the_results": {"notes": ["Electronic permittivity ε∞, with the ions held: 3.57 in the plane of a and b and 4.26 along c, with a mean of 3.80. Well below the gap and above the vibrations, the mean gives a refractive index of 1.949, and the birefringence is 0.177, with the higher index for a field along c.", "Born charges in e, as means over directions: Y +4.34, V +3.91 (principal values +3.47, +3.47 and +4.80), O −2.06 (principal values −3.90, −1.47 and −0.82).", "Static permittivity, with the ions free and the cell held: 9.07 in the plane of a and b and 14.6 along c, with a mean of 10.9. Of the 7.11 that the ions add to the mean, 2.92 comes from the vibration at 235 cm⁻¹ (kinetic energy 52% Y and 42% O), 1.89 from that at 200 cm⁻¹ (39% Y, 38% O and 23% V) and 0.94 from that at 804 cm⁻¹ (67% O and 33% V). The polar vibrations' mean frequency, weighted by what each adds and taken over inverse squares, is 250 cm⁻¹.", "Optical vibrations at Γ, without the longitudinal shift, run from 95 to 934 cm⁻¹, and number 33. The lowest one's kinetic energy is 100% O, and the highest one's 100% O. With the field that a long polar wave brings, the highest frequency in any direction is 988 cm⁻¹, and that vibration's kinetic energy is 66% O and 34% V."]}, "run_times": {"this_calculation": ["Our DFT code, r²SCANh DFPT Γ-point phonons with their ground state (12 atoms, 45 k-points): 7.5 min on 16 vCPUs (AMD EPYC).", "Our DFT code, r²SCAN DFPT Γ-point phonons with their ground state, 2 runs (12 atoms): 38 s (45 k-points) and 54 s (4×4×4 k-mesh) on 16 vCPUs (AMD EPYC).", "Our DFT code, r²SCANh single point (12 atoms, 3×3×3 k-mesh): 10 s on 16 vCPUs (AMD EPYC).", "Our DFT code, r²SCANh DFPT permittivity and Born charges with their ground state (12 atoms, 3×3×3 k-mesh): 82 s on 16 vCPUs (AMD EPYC).", "Together these used 2.8 vCPU-hours."]}}